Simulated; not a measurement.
{"formula": "Pd2CuIn", "space_group": "P4/mmm", "property": "electric field gradients and quadrupole couplings", "method": {"name": "r²SCAN", "program": "our DFT code", "known_error": "In our tests on 74 crystals, 83 quadrupole couplings of various elements lay typically 10% from the measured ones, and within 25% four times in five, though small ones can be far off."}, "notes": ["The gradients are for atoms at rest. Vzz is the tensor's principal value of largest size. A coupling is the size of eQVzz/h, for the isotope's tabulated quadrupole moment Q (Stone, IAEA, INDC(NDS)-0833, 2021).", "Spin–orbit coupling is left out, which can move the gradients at and beside In. In our tests it moved some heavy elements' by next to nothing, and Bi's in Bi₂Se₃ by over half.", "The gradient at Pd is what is left of large parts that cancel. In our repeats of gradients over 0.3 × 10²¹ V/m² that passed our other checks, our DFT code's and VASP's sizes differed by over a quarter at 3 of 36 sites of Pd and 12 of 55 of Pt."], "caution": "Some of these results are doubtful; see the notes after them.", "values": {"sites": {"Pd": {"Vzz_1e21_V_per_m2": -6.12, "asymmetry": 0.84, "isotope": "105Pd", "quadrupole_coupling_size_MHz": 97.7, "highest_NQR_line_MHz": 26.5}, "Cu": {"Vzz_1e21_V_per_m2": -2.84, "asymmetry": 0.0, "Vzz_axis": "along c", "isotope": "63Cu", "quadrupole_coupling_size_MHz": 15.1, "highest_NQR_line_MHz": 7.56}, "In": {"Vzz_1e21_V_per_m2": -2.72, "asymmetry": 0.0, "isotope": "115In", "quadrupole_coupling_size_MHz": 50.7, "highest_NQR_line_MHz": 8.45}}}, "structure": {"cell": {"a": 4.063, "c": 3.693}, "sites": [["Pd", "2e", 0, 0.5, 0.5], ["Cu", "1a", 0, 0, 0], ["In", "1c", 0.5, 0.5, 0]], "relaxed_in": "r²SCAN", "starting_structure": "a calculated one from the Open Quantum Materials Database"}, "ground_state": {"method": "r²SCAN", "program": "our DFT code", "energy_above_hull_meV_per_atom": 16, "magnetic_order": "none"}, "notes_on_the_results": {"notes": ["By Löwdin's projections, Cu's d orbitals hold 9.78 electrons, and dxy + dx²−y² − (dxz + dyz)/2 − dz² is −0.02, with z along the axis of Vzz. These counts move charge from anions to cations, so they compare only between sites with like neighbours, and to about 0.03 electron. A positive imbalance makes Vzz more positive, but uneven p orbitals, which aren't counted, often outweigh it.", "At Pd and In, a coarser mesh of k-points may change the gradient by up to a quarter, or by 0.04 × 10²¹ V/m² where it is small.", "Where the asymmetry is near 1, Vzz's sign and axis say little.", "The remaining notes are on the crystal's structure and ground state.", "The crystal lies 16 meV per atom above another structure of this formula, one from OQMD in space group I4/mmm."]}, "run_times": {"this_property": ["Our DFT code, r²SCAN single point with electric field gradients (4 atoms, 16,464 k-points): 21 s on 16 vCPUs (AMD EPYC).", "Our DFT code, r²SCAN single point with electric field gradients (4 atoms, 6,358 k-points): 26 s on 4 vCPUs (AMD EPYC).", "Our DFT code, r²SCAN single point (4 atoms, 3,328 k-points): 27 s on 4 vCPUs (AMD EPYC).", "Together these used 9.1 vCPU-minutes."]}}